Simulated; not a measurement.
{"series": "Ions by the loss of L from AlMe2L (L neutral), in the gas", "what_changes": "the ligand L", "about": "These values are gathered from the members' own records, and the series may have further members that aren't given here. A pair of members is compared in the methods that have both. The methods disagree on it if two put it in opposite orders, each by more than any stated margin, and it's otherwise too close to tell if one is within that margin. Signs are counted likewise. A percentage is null where the mean size is within the margin. Agreement between methods doesn't show that they're right.", "quantities": [{"quantity": "the threshold at 0 K of dissociative ionisation, in eV", "methods_and_checks": ["A threshold is the least energy that an electron has to bring for the parts at rest, with no barrier or resonance calculated, and a negative one means that the step gives out energy. Single points in PySCF, in a triple-zeta basis with diffuse functions (quadruple zeta for CCSD(T)), on ωB97X-D3(BJ) structures, with a shared spin–orbit shift and, unless the value is vertical, zero-point energy. A member may never have been made. Each ion has the lowest form that any start reached. Other isomers weren't searched for, and may lie lower. The check that follows covers only the members that are marked as within it. On 16 measured thresholds of dissociative ionisation (of halomethanes, three hydrides and three carbonyls), ωB97M-V is off by a mean of 0.25 eV (2.1%), which passes the limit of 3% that was set beforehand, as do its trends."], "members": [{"member": "e⁻ + AlMe2(PH3) → AlMe2⁺ + PH3 + 2 e⁻ (L = PH3, phosphine)", "ωB97M-V": 6.32, "PBE0-D3(BJ)": 6.7, "r²SCAN-D4": 6.78, "B2GP-PLYP-D3(BJ)": 6.51, "CCSD(T)": 6.57}, {"member": "e⁻ + AlMe2(AsH3) → AlMe2⁺ + AsH3 + 2 e⁻ (L = AsH3, arsine)", "ωB97M-V": 6.22, "PBE0-D3(BJ)": 6.57, "r²SCAN-D4": 6.63, "B2GP-PLYP-D3(BJ)": 6.41, "CCSD(T)": 6.45}, {"member": "e⁻ + AlMe2(NH3) → AlMe2⁺ + NH3 + 2 e⁻ (L = NH3, ammine)", "ωB97M-V": 6.79, "PBE0-D3(BJ)": 7.06, "r²SCAN-D4": 7.14, "B2GP-PLYP-D3(BJ)": 6.92, "CCSD(T)": 7.04}, {"member": "e⁻ + AlMe2(NMe3) → AlMe2⁺ + NMe3 + 2 e⁻ (L = NMe3, trimethylamine)", "ωB97M-V": 6.95, "PBE0-D3(BJ)": 7.19, "r²SCAN-D4": 7.29, "B2GP-PLYP-D3(BJ)": 7.11, "CCSD(T)": 7.26}, {"member": "e⁻ + AlMe2(OH2) → AlMe2⁺ + H2O + 2 e⁻ (L = OH2, aqua)", "ωB97M-V": 6.49, "PBE0-D3(BJ)": 6.71, "r²SCAN-D4": 6.82, "B2GP-PLYP-D3(BJ)": 6.59, "CCSD(T)": 6.7}], "agreement": {"margin": 0.05, "all methods": {"on_each_member's_sign": {"agree": 5, "disagree": 0}, "on_each_pair's_order": {"agree": 9, "disagree": 0, "too_close_to_tell": 1}}, "PBE0-D3(BJ) against ωB97M-V": {"on_each_member's_sign": {"agree": 5, "disagree": 0}, "on_each_pair's_order": {"agree": 9, "disagree": 0, "too_close_to_tell": 1}, "mean_difference": 0.292, "mean_absolute_difference_as_percent_of_the_mean_size": 4.5, "mean_absolute_difference_in_changes_between_members_as_percent_of_their_mean_size": 22.3}, "r²SCAN-D4 against ωB97M-V": {"on_each_member's_sign": {"agree": 5, "disagree": 0}, "on_each_pair's_order": {"agree": 9, "disagree": 0, "too_close_to_tell": 1}, "mean_difference": 0.378, "mean_absolute_difference_as_percent_of_the_mean_size": 5.8, "mean_absolute_difference_in_changes_between_members_as_percent_of_their_mean_size": 17.1}, "B2GP-PLYP-D3(BJ) against ωB97M-V": {"on_each_member's_sign": {"agree": 5, "disagree": 0}, "on_each_pair's_order": {"agree": 10, "disagree": 0}, "mean_difference": 0.154, "mean_absolute_difference_as_percent_of_the_mean_size": 2.3, "mean_absolute_difference_in_changes_between_members_as_percent_of_their_mean_size": 12.4}, "CCSD(T) against ωB97M-V": {"on_each_member's_sign": {"agree": 5, "disagree": 0}, "on_each_pair's_order": {"agree": 10, "disagree": 0}, "mean_difference": 0.25, "mean_absolute_difference_as_percent_of_the_mean_size": 3.8, "mean_absolute_difference_in_changes_between_members_as_percent_of_their_mean_size": 11.4}}}, {"quantity": "the threshold at 0 K of dissociative attachment, with the electron on what remains, in eV", "methods_and_checks": ["A threshold is the least energy that an electron has to bring for the parts at rest, with no barrier or resonance calculated, and a negative one means that the step gives out energy. Single points in PySCF, in a triple-zeta basis with diffuse functions (quadruple zeta for CCSD(T)), on ωB97X-D3(BJ) structures, with a shared spin–orbit shift and, unless the value is vertical, zero-point energy. A member may never have been made. Each ion has the lowest form that any start reached. Other isomers weren't searched for, and may lie lower. Thresholds of attachment aren't checked against measurements."], "members": [{"member": "e⁻ + AlMe2(PH3) → AlMe2⁻ + PH3 (L = PH3, phosphine)", "ωB97M-V": -0.6, "PBE0-D3(BJ)": -0.27, "r²SCAN-D4": -0.2, "B2GP-PLYP-D3(BJ)": -0.4, "CCSD(T)": -0.59}, {"member": "e⁻ + AlMe2(AsH3) → AlMe2⁻ + AsH3 (L = AsH3, arsine)", "ωB97M-V": -0.7, "PBE0-D3(BJ)": -0.4, "r²SCAN-D4": -0.35, "B2GP-PLYP-D3(BJ)": -0.49, "CCSD(T)": -0.7}, {"member": "e⁻ + AlMe2(NH3) → AlMe2⁻ + NH3 (L = NH3, ammine)", "ωB97M-V": -0.13, "PBE0-D3(BJ)": 0.09, "r²SCAN-D4": 0.16, "B2GP-PLYP-D3(BJ)": 0.01, "CCSD(T)": -0.11}, {"member": "e⁻ + AlMe2(NMe3) → AlMe2⁻ + NMe3 (L = NMe3, trimethylamine)", "ωB97M-V": 0.03, "PBE0-D3(BJ)": 0.22, "r²SCAN-D4": 0.31, "B2GP-PLYP-D3(BJ)": 0.21, "CCSD(T)": 0.11}, {"member": "e⁻ + AlMe2(OH2) → AlMe2⁻ + H2O (L = OH2, aqua)", "ωB97M-V": -0.43, "PBE0-D3(BJ)": -0.26, "r²SCAN-D4": -0.16, "B2GP-PLYP-D3(BJ)": -0.32, "CCSD(T)": -0.46}], "agreement": {"margin": 0.05, "all methods": {"on_each_member's_sign": {"agree": 3, "disagree": 1, "too_close_to_tell": 1}, "on_each_pair's_order": {"agree": 9, "disagree": 0, "too_close_to_tell": 1}}, "PBE0-D3(BJ) against ωB97M-V": {"on_each_member's_sign": {"agree": 3, "disagree": 1, "too_close_to_tell": 1}, "on_each_pair's_order": {"agree": 9, "disagree": 0, "too_close_to_tell": 1}, "mean_difference": 0.242, "mean_absolute_difference_as_percent_of_the_mean_size": 64.0, "mean_absolute_difference_in_changes_between_members_as_percent_of_their_mean_size": 22.3}, "r²SCAN-D4 against ωB97M-V": {"on_each_member's_sign": {"agree": 3, "disagree": 1, "too_close_to_tell": 1}, "on_each_pair's_order": {"agree": 9, "disagree": 0, "too_close_to_tell": 1}, "mean_difference": 0.318, "mean_absolute_difference_as_percent_of_the_mean_size": 84.1, "mean_absolute_difference_in_changes_between_members_as_percent_of_their_mean_size": 17.1}, "B2GP-PLYP-D3(BJ) against ωB97M-V": {"on_each_member's_sign": {"agree": 3, "disagree": 0, "too_close_to_tell": 2}, "on_each_pair's_order": {"agree": 10, "disagree": 0}, "mean_difference": 0.168, "mean_absolute_difference_as_percent_of_the_mean_size": 44.4, "mean_absolute_difference_in_changes_between_members_as_percent_of_their_mean_size": 13.5}, "CCSD(T) against ωB97M-V": {"on_each_member's_sign": {"agree": 4, "disagree": 0, "too_close_to_tell": 1}, "on_each_pair's_order": {"agree": 10, "disagree": 0}, "mean_difference": 0.016, "mean_absolute_difference_as_percent_of_the_mean_size": 7.4, "mean_absolute_difference_in_changes_between_members_as_percent_of_their_mean_size": 12.4}}}]}